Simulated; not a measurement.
{"formula": "CoRh2Ir2", "space_group": "Immm", "property": "relaxed structure and formation energy", "method": {"name": "r²SCAN", "program": "our DFT code", "known_error": "On magnetic metals in our tests, it missed measured formation enthalpies by 0.08 eV per atom and volumes by 2% on average. Its competing phases and elements may have used any of our builds. Put on one zero, their energies agreed within 0.13 meV per atom in nine of ten, but about one magnetic run in fifty ended in another state."}, "notes": ["A learned potential took the relaxation's first steps, and DFT finished it. No distortion of lower symmetry was looked for, except any that an order of spins or orbitals brings, so the crystal may be unstable against one.", "The values with spin–orbit coupling rest on a further run, with no atom moved and the spins started along c. All the others leave it out. In our tests on six compounds, our DFT code and VASP differed by 0.01 eV per atom on average in the coupling's effect on the formation energy.", "The hull is built from a list of measured and predicted phases of these elements, in the same method. Most of those were relaxed by a learned potential and then loosely by DFT, which in a few left the potential's cell as it was.", "In our tests the cohesive energies of 22 transition metals missed by 0.4 eV per atom on average, and a compound carries its elements' errors in proportion.", "The states at the Fermi level are averaged over about 0.1 eV.", "The formation energy is relative to ferromagnetic fcc Co (lower in r²SCAN than its usual form), fcc Rh and fcc Ir.", "Our list of phases has no other structure of this formula, so none was compared.", "r²SCAN puts the magnetic metals Cr, Fe and Co too low in energy beside many of their compounds, so one that has been made can seem unstable, most of all where that element is among its competing phases. In our tests, the formation energies of CoSb, Co₂P, Zr₂Co, HfCo₂, FeGe, FeSi and Cr₃Si lay about 0.1 to 0.2 eV per atom above measured ones, but those of Pt's alloys with Cr or Fe (CrPt₃, FePt, FePt₃ and Fe₃Pt) lay about as far below.", "r²SCAN can give a metal moments that are too large, or that the real one lacks, and can choose the wrong order."], "values": {"formation_energy_eV_per_atom": 0.015, "energy_above_hull_meV_per_atom": 43, "cohesive_energy_eV_per_atom": 5.96, "band_gap_eV": 0.0, "states_at_fermi_level_per_eV_per_atom": 1.1, "unenhanced_sommerfeld_coefficient_mJ_per_K2_per_mol_of_atoms": 2.6, "density_g_per_cm3": 16.07, "volume_Å3_per_atom": 13.41, "magnetic_order": "antiferromagnetic", "kind_of_order_is_decided_in_this_method": true, "net_moment_μB_per_formula_unit": 0.0, "formation_energy_with_spin_orbit_eV_per_atom": 0.004, "band_gap_with_spin_orbit_eV": 0.0, "states_at_fermi_level_with_spin_orbit_per_eV_per_atom": 1.09, "dimensions_of_bonding": 3, "is_polar": false, "nearest_neighbours_Å": {"Ir–Ir": 2.57, "Co–Rh": 2.64}, "neighbours": {"Co": "2 Rh at 2.64 Å, 8 Ir at 2.64 Å and 2 Co at 2.68 Å [cuboctahedron]", "Rh": "1 Co at 2.64 Å, 5 Ir (4 at 2.67 and 1 at 2.75 Å) and 6 Rh (2 at 2.68 and 4 at 2.70 Å) [cuboctahedron]", "Ir": "3 Ir (1 at 2.57 and 2 at 2.68 Å), 4 Co at 2.64 Å and 5 Rh (4 at 2.67 and 1 at 2.75 Å) [cuboctahedron]"}, "lowest_mixture_of_other_formulas": [{"formula": "RhIr2", "space_group": "Immm", "share_of_atoms": 0.457, "formation_energy_eV_per_atom": -0.027, "structure_is_from": "Alexandria"}, {"formula": "Co7Rh6", "space_group": "R-3m", "share_of_atoms": 0.371, "formation_energy_eV_per_atom": -0.029, "structure_is_from": "our own calculations"}, {"formula": "Rh4Ir5", "space_group": "I4/mmm", "share_of_atoms": 0.171, "formation_energy_eV_per_atom": -0.028, "structure_is_from": "OQMD"}], "energy_above_that_mixture_meV_per_atom": 43}, "structure": {"cell": {"a": 2.68, "b": 3.749, "c": 13.348}, "sites": [["Co", "2a", 0, 0, 0], ["Rh", "4i", 0, 0, 0.1976], ["Ir", "4i", 0, 0, 0.4036]], "relaxed_in": "r²SCAN", "before_relaxation": {"source": "a calculated one from the Alexandria database", "space_group": "Immm", "cell": {"a": 2.705, "b": 3.765, "c": 13.445}, "sites": [["Co", "2a", 0, 0, 0], ["Rh", "4i", 0, 0, 0.1969], ["Ir", "4i", 0, 0, 0.4043]]}}, "run_times": {"relaxation_and_ground_state": ["The learned potential PET-OMat, first guess at the structure, which DFT may not use (5 atoms): 11 s on 4 vCPUs (AMD EPYC).", "Our DFT code, r²SCAN single point, 7 runs: from 8 s (5 atoms, 120 k-points, spin-polarised) to 30 s (5 atoms, 1,280 k-points, spin-polarised) on 4 vCPUs (AMD EPYC), summing to 2.0 min.", "Our DFT code, r²SCAN single point, 6 runs (spin-polarised): from 14 s (10 atoms, 480 k-points, light settings) to 52 s (20 atoms, 240 k-points, light settings) on 16 vCPUs (AMD EPYC), summing to 2.6 min.", "Our DFT code, r²SCAN relaxation, 4 runs (spin-polarised): from 11 s (5 atoms, 560 k-points, 5 steps) to 20 s (10 atoms, 640 k-points, 3 steps) on 16 vCPUs (AMD EPYC), summing to 63 s.", "Our DFT code, r²SCAN single point with band energies (10 atoms, 640 k-points, bands at 290 k-points, spin-polarised): 27 s on 16 vCPUs (AMD EPYC).", "Our DFT code, r²SCAN single point with density of states (10 atoms, 168 k-points, 1,344-point k-mesh for the density of states, spin-polarised): 18 s on 16 vCPUs (AMD EPYC).", "Our DFT code, r²SCAN+SOC single point with density of states (10 atoms, 168 k-points, 1,344-point k-mesh for the density of states): 45 s on 16 vCPUs (AMD EPYC).", "Together these used 91 vCPU-minutes."]}}